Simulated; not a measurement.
{"formula": "Ca2Pt2In3Ge", "space_group": "Cm", "property": "optical response and colour of a metal", "method": {"name": "r²SCAN", "program": "dft", "known_error": "In our tests on 21 metals, its reflectance near 633 nm missed the measured one by 4 percentage points in the median, but by 19 to 28 in copper, TiN and AuAl₂, and in an earlier test by 38 in VN."}, "notes": ["The spectrum is that of independent particles, without local fields or spin–orbit coupling. The free electrons' damping isn't calculated, but taken as 0.1 eV. The transitions between bands are smeared by 0.1 eV, and their lifetimes, which would smooth peaks and dips, are left out.", "A reflectance is a flat surface's at normal incidence, and the colour is that of its mirror reflection in daylight. They and ε are means over polarisations. The film is free-standing and has that mean ε, and the sunlight is AM1.5G. The sphere is far smaller than the wavelength, and a value for a range is a mean over photon energy. The dip is the lowest clear local minimum from 390 to 750 nm, and its place is only rough.", "The lowest plasmon is taken as the first energy at which ε₁ rises through zero with an ε₂ under 2, or under 5 if that zero is sharp. The strongest peak of energy loss can lie far higher. Over 8 eV ε₁ often grazes zero, so the plasmon can be many eV wide, and another zero could have counted. Its energy hasn't been tested against measurement."], "values": {"unscreened_plasma_energy_of_free_electrons_eV": 4.45, "least_unscreened_plasma_energy_over_polarisations_eV": 4.0, "polarisation_of_plasmon_and_onset": "in the direction in which the crystal conducts best", "lowest_plasmon_eV": 12.42, "interband_onset_eV": null, "reflectance_percent": {"450 nm": 51, "550 nm": 50, "633 nm": 53, "650 nm": 54}, "permittivity_at_633_nm": {"ε1": -2.5, "ε2": 16}, "dip_in_reflectance": {"wavelength_nm": 490, "reflectance_percent": 48}, "interband_ε2": {"0.5 eV": 46, "0.75 eV": 35, "1 eV": 32, "1.25 eV": 22, "1.5 eV": 21, "2 eV": 16, "3 eV": 12, "5 eV": 6.2}, "plasmonic_quality_−ε1/ε2_at_633_nm": 0.15, "colour_CIELAB": {"L*": 76, "a*": 3, "b*": 0, "C*": 3}, "sunlight_absorbed_by_an_opaque_piece_percent": 42, "daylight_through_a_10_nm_film_percent": 30, "width_of_hyperbolic_range_eV": 0.0, "absorption_of_a_small_sphere_in_water_um2_per_um3": {"400 to 700 nm": 18, "700 to 1350 nm": 6.2}, "mean_interband_ε2_from_800_to_2500_nm": 29}, "structure": {"cell": {"a": 10.567, "b": 4.403, "c": 7.439, "beta": 91.55}, "sites": [["Ca", "2a", 0, 0, 0], ["Ca", "2a", 0.1474, 0, 0.5253], ["Pt", "2a", 0.2781, 0, 0.9791], ["Pt", "2a", 0.8581, 0, 0.5151], ["In", "2a", 0.4249, 0, 0.2981], ["In", "2a", 0.4446, 0, 0.7012], ["In", "2a", 0.7119, 0, 0.1991], ["Ge", "2a", 0.7216, 0, 0.8049]], "relaxed_in": "r²SCAN", "starting_structure": "a calculated one from the Open Quantum Materials Database"}, "ground_state": {"method": "r²SCAN", "program": "dft", "energy_above_hull_meV_per_atom": 22, "magnetic_order": "none"}, "notes_on_the_results": {"notes": ["The free electrons' plasma energy is 4.45 eV (5.1 along b, 4.2 at 41° from c and 4.0 at 40° from a). The plasmon is given for light polarised in the direction in which the crystal conducts best. That polarisation's ε₁ first rises through zero at 1.97 eV, but with an ε₂ of 11 that is too damped to count as a plasmon. The lowest zero that is sharp, or has little loss, is the plasmon at 12.42 eV.", "For light polarised in the direction in which the crystal conducts best, the ε₂ of the transitions between bands is already over 1 at 0.3 eV, the lowest energy that is looked at, so no onset is given. A clear window, in which it stays under 1 just above the plasmon, is looked for only where the plasmon lies under 5 eV.", "At 633 nm, by axis, ε is −6.4 + 18i at 11° from c, −0.83 + 20i at 12° from a and −0.18 + 11i along b. Depending on the polarisation, the reflectance runs from 45 to 59%, a contrast of 14 points.", "The absorption of a small sphere of it in water has no strong, clear peak between 0.5 and 5 eV, but rises to 77 μm² per μm³ by 5 eV. The sphere's plasmon needs ε₁ near −3.5 and a small ε₂.", "From 1.98 eV to 2.90 eV, ε₁ is negative for one polarisation and positive for another, and that is the widest of several such stretches. But to count as hyperbolic it has to be larger in size than ε₂ in both, and no such range is 0.05 eV wide. Within that stretch it comes nearest at 2.62 eV, where ε is −3.8 + 16i at 8° from a and 3.1 + 14i along b."]}, "run_times": {"this_property": ["r²SCAN single point with independent-particle optics (8 atoms, 320 k-points, 80-point k-mesh for the optics, 126 bands, k·p interpolation between the k-points): 2.3 min on 4 vCPUs (AMD EPYC)."]}}